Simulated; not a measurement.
{"formula": "V2Mo2Al3", "space_group": "R-3m", "property": "electric field gradients and quadrupole couplings", "method": {"name": "r²SCAN", "program": "dft", "known_error": "In our tests on 74 crystals, 83 quadrupole couplings of various elements lay typically 10% from the measured ones, and within 25% four times in five, though small ones can be far off."}, "notes": ["The gradients are for atoms at rest. Vzz is the tensor's principal value of largest size. A coupling is the size of eQVzz/h, for the isotope's tabulated quadrupole moment Q (Stone, IAEA, INDC(NDS)-0833, 2021). A site's number counts its element's sites in the structure's order."], "caution": "Some of these results are doubtful; see the notes after them.", "structure": {"cell": {"a": 4.34, "c": 18.604}, "sites": [["V", "6c", 0, 0, 0.286], ["Mo", "6c", 0, 0, 0.4238], ["Al", "3a", 0, 0, 0], ["Al", "6c", 0, 0, 0.1447]], "relaxed_in": "r²SCAN", "starting_structure": "a calculated one from the Alexandria database"}, "values": {"sites": {"V": {"Vzz_1e21_V_per_m2": -1.0, "asymmetry": 0.0, "isotope": "51V", "quadrupole_coupling_size_MHz": 1.26, "highest_NQR_line_MHz": 0.27}, "Mo": {"Vzz_1e21_V_per_m2": -0.86, "asymmetry": 0.0, "isotope": "95Mo", "quadrupole_coupling_size_MHz": 0.458, "highest_NQR_line_MHz": 0.138}, "Al1": {"Vzz_1e21_V_per_m2": 1.7, "asymmetry": 0.0, "Vzz_axis": "along c (towards a neighbouring Al)", "isotope": "27Al", "quadrupole_coupling_size_MHz": 6.02, "highest_NQR_line_MHz": 1.81}, "Al2": {"Vzz_1e21_V_per_m2": -0.09, "asymmetry": 0.0, "Vzz_axis": "along c (along its bonds to Al and V)", "isotope": "27Al", "quadrupole_coupling_size_MHz": 0.317, "highest_NQR_line_MHz": 0.095}}}, "ground_state": {"method": "r²SCAN", "program": "dft", "energy_above_hull_meV_per_atom": 83, "magnetic_order": "none"}, "notes_on_the_results": {"notes": ["By Löwdin's projections, Al1's p orbital along the axis of Vzz holds 0.73 electrons, and the two across it 0.87 each on average; Al2's p orbital along the axis of Vzz holds 0.81 electrons, and the two across it 0.79 each on average. These counts move charge from anions to cations, so they compare only between sites with like neighbours, and to about 0.03 electron. In our tests an imbalance of under 0.2 electron followed the gradient poorly.", "At V and Mo, a coarser mesh of k-points may change the gradient by up to a quarter, or by 0.04 × 10²¹ V/m² where it is small."]}, "run_times": {"this_property": ["r²SCAN single point with electric field gradients (7 atoms, 5,324 k-points): 18 s on 16 vCPUs (Intel Xeon).", "r²SCAN single point with electric field gradients (7 atoms, 2,048 k-points): 40 s on 4 vCPUs (Intel Xeon).", "r²SCAN single point (7 atoms, 1,323 k-points): 27 s on 4 vCPUs (Intel Xeon).", "Together these used 9.3 vCPU-minutes."]}}